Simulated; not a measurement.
{"formula": "MgS", "space_group": "F-43m", "property": "point defect", "of": {"defect": "S vacancy"}, "method": {"name": "r²SCAN supercell at one k-point, searched from several starting structures in PBEsol, corrected for its size, and set against HSE06's band edges", "program": "VASP 6.6.1, with our DFT code for the band edges and the permittivity, and pydefect 0.10.1 for the correction", "known_error": "Seven anion vacancies' levels were 0.6 eV from measured ones on average; formation energies were 0.5 eV off for Schottky and Frenkel pairs, nearly all in halides, and a like calculation of neutral oxygen vacancies was 0.8 eV off."}, "notes": ["Aligned by the mean electrostatic potential, HSE06's valence-band top lies 0.44 eV below r²SCAN's, and its conduction-band bottom 0.04 eV below r²SCAN's, whose gap is 4.13 eV with the supercell's settings. Unless it is said below, a deep level stays put while those edges move, so its depth changes by that edge's shift.", "The remaining notes are on the crystal's structure and ground state.", "The gap in r²SCAN is typically 20 to 30% too narrow, by our tests."], "caution": "Some of these results are doubtful; see the notes after them.", "values": {"host_band_gap_eV": 4.53, "stable_charges": [2, 1, 0], "transition_levels": [{"charges": "+2/+1", "above_valence_band_eV": 2.24, "below_conduction_band_eV": 2.29}, {"charges": "+1/0", "above_valence_band_eV": 2.47, "below_conduction_band_eV": 2.05}], "formation_energy_with_fermi_level_at_valence_band_top_eV": {"+2": -3.17, "+1": -0.94, "0": 1.54, "-1": 6.12, "-2": 11.5}, "formation_energy_with_fermi_level_in_mid_gap_eV": 1.33, "growth_for_these_energies": {"favours_the_defect": "most", "chemical_potentials_from_elements_at_0_K_eV": {"S": -3.29}, "in_equilibrium_with": ["elemental Mg"]}, "opposite_growth": {"chemical_potentials_from_elements_at_0_K_eV": {"S": -0.05}, "in_equilibrium_with": ["solid MgS₂ (structure by analogy)"], "adds_to_formation_energy_eV": 3.24}, "unpaired_electrons": {"+2": 0, "+1": 1, "0": 0}, "capture_of_a_carrier": {"charge_before": 2, "captures": "electron", "zero_phonon_line_eV": 2.29, "relaxation_energy_eV": 1.13, "mean_phonon_energy_meV": 22, "huang_rhys_factor": 50.2, "classical_barrier_to_nonradiative_capture_eV": 0.3, "emission_peak_if_radiative_eV": 1.16, "emission_width_at_300_K_eV": 0.59}}, "structure": {"cell": {"a": 5.663}, "sites": [["Mg", "4a", 0, 0, 0], ["S", "4c", 0.25, 0.25, 0.25]], "relaxed_in": "r²SCAN", "starting_structure": "a calculated one from the Open Quantum Materials Database"}, "ground_state": {"method": "r²SCAN", "program": "our DFT code", "energy_above_hull_meV_per_atom": 31, "magnetic_order": "none"}, "notes_on_the_results": {"notes": ["Charges from +2 to −2 were calculated, in a supercell of 54 atoms whose images lie 12.0 Å apart. There, at one mean-value k-point, away from Γ, VASP relaxed 13 defect structures with PBEsol, and then, with r²SCAN, the best at each charge that the defect held. A relaxation stops, often at its first step in the second functional, once it is predicted to gain under 4 meV more in the first or 8 meV in the second, and that gain is counted. One that runs out of steps may have up to 50 meV left. The size correction (after Kumagai and Oba) uses a static permittivity of 6.2.", "No negative state was found to be stable in the gap (though the crossing (0/−1) lies only 0.06 eV inside the conduction band).", "At a charge of +2, its 4 nearest Mg (at first 2.45 Å away) move about 0.6 Å outwards. At a charge of +1, with one unpaired electron, its 4 nearest Mg (at first 2.45 Å away) move about 0.15 Å outwards. At a charge of 0, its 4 nearest Mg (at first 2.45 Å away) move about 0.2 Å inwards.", "At a charge of +2 the defect can capture an electron from the conduction-band bottom, which frees 2.29 eV. The atoms then move, by 4.2 amu^½ Å in mass-weighted distance, and give 1.13 eV to phonons, so the emission peaks at 1.16 eV. Of that relaxation, 0.16 eV is the correction for the cell's size, mostly for the ions' polarisation beyond it. The motion and its forces are only those within the cell. By the forces that set off that motion, the phonons' mean energy is 22 meV, and so the Huang–Rhys factor is 50. That makes the band 0.37 eV wide at half its height in the cold, and 0.59 eV at 300 K. The two states' parabolas cross 0.30 eV up, which is the classical barrier to capture without light. Any error in HSE06's gap passes into these energies. Stiff modes rule the phonons' mean energy, so the Huang–Rhys factor is a lower bound. In our tests in GaN, this method's emission peaks were 0.15 to 0.9 eV too low.", "With the Fermi level less than 1.59 eV above the valence-band top its energy is below zero, so it would form until it had pushed the Fermi level back.", "The charge +1 is stable by only 0.12 eV, which is within this method's error, so it may not be stable at all. HSE06 often makes so wide a gap too narrow, by a few tenths of an eV or, in the widest, by over 2 eV, so levels may lie further from one edge or both than is given, and one just inside the true gap may be missed. The edges' error also passes into the formation energies of charged states, and of those with a shallow or localised carrier.", "The remaining notes are on the crystal's structure and ground state.", "The crystal lies 31 meV per atom above another structure of this formula, a measured one (COD 9008672) in space group Fm-3m."]}, "run_times": {"this_property": ["Our DFT code, r²SCAN single point (2 atoms, 6×6×6 k-mesh): 3 s on 4 vCPUs (Intel Xeon Platinum 8488C).", "Our DFT code, HSE06 single point with band energies (2 atoms, 5×5×5 k-mesh, bands at 2 k-points): 6 s on 16 vCPUs (AMD EPYC).", "Our DFT code, r²SCAN single point with band energies (2 atoms, 7×7×7 k-mesh, bands at 4 k-points): 3 s on 4 vCPUs (AMD EPYC 9R45).", "Our DFT code, r²SCAN DFPT Γ-point phonons, permittivity and Born charges with their ground state (2 atoms, 6×6×6 k-mesh, further k-points of its own for the field's response): 6 s on 4 vCPUs (Intel Xeon 6975P-C).", "pydefect, finite-size charge corrections, 16 runs: 2 to 3 s each on 4 vCPUs, summing to 37 s.", "Its runs, timed or not, include those on the perfect crystal, and any on an element, but not those behind its hull of competing phases."]}}